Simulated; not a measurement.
{"material": "amorphous Ga₀.₇Ta₀.₃O₁.₈ on GaN", "family": "amorphous insulators on GaN and silicon carbide", "design": {"channel": "GaN", "host": "Ga", "guest": "Ta", "share": 0.3, "nitrogen": 0}, "what": "one periodic stack of amorphous Ga₀.₇Ta₀.₃O₁.₈ and GaN(0001), with two interfaces", "formula": "Ga148Ta12H18N120O81", "method": "Quenched from the melt with the learned potential PET-MAD, and partly relaxed in r²SCAN with the channel's inner planes held. The barriers use this stack's line-up, HSE06 edges for the channel, and dielectric-dependent PBE0 edges for the vibrating glass. The channel is two mirrored halves, whose backs are capped with hydrogen and face each other across a gap.", "check_against_measurements": {"summary": "Barriers for holes were compared with 18 photoemission values from three groups, mostly of simple oxides on GaN. A change of insulator within one group's values was 0.63 eV off, against 1.03 eV for predicting no change, but among the metal oxides alone it was hardly better than predicting no change. Barriers for electrons failed the same check (1.6 eV off, no better than no change), and oxynitrides, the interface's own dipole and the other properties are unchecked.", "properties": {"barrier for holes": {"bar": "missed, with an error in a change of 0.63 eV, where 0.5 was allowed and predicting no change gives 1.03", "least_change_taken_as_resolved": "0.65 eV"}}, "failed": {"barrier for electrons": "an error in a change of 1.63 eV, against a bar of 0.50 and 1.60 for predicting no change"}}, "caveats": ["The hybrid's gaps of these glasses can miss those of real films by about 2 eV either way. Silica's is 9.9 eV against a measured 8.9 (Afanas'ev and Stesmans, 2000), and MgO's barriers on GaN are 2.3 eV for holes and 0.1 for electrons, against a measured 1.2 and 2.8 (Supardan and colleagues, 2019)."], "caution": "Some of these results are doubtful; see the notes after them.", "against_photoemission": "This very pair wasn't compared. In the check's Ga₂O₃ on GaN, the insulator's conduction edge over the channel's valence edge is 0.38 eV below one group's measured value, and the barrier for holes is within 0.1 eV of one group's measured value. This design may miss by another amount.", "quench_ps": 13.8, "barriers_ev": {"electrons": 0.334, "holes": 2.168}, "r2scan_gap_at_one_k_point_ev": 2.249, "largest_force_left_ev_angstrom": 0.048, "structure_from_learned_potential": {"lattice_angstrom": [[9.567, 5.524, 0.0], [-9.567, 5.524, 0.0], [0.0, 0.0, 46.392]], "sites_fractional": [["Ga", 0.0078, 0.5082, 0.6073], ["Ga", 0.1683, 0.8237, 0.6084], ["Ga", 0.0043, 0.0017, 0.6033], ["Ga", 0.17, 0.3319, 0.6023], ["Ga", 0.3379, 0.6623, 0.6074], ["Ga", 0.3239, 0.1525, 0.605], ["Ga", 0.5016, 0.4951, 0.6041], ["Ga", 0.6702, 0.8302, 0.6042], ["Ga", 0.5043, 0.0004, 0.6052], ["Ga", 0.6673, 0.332, 0.6035], ["Ga", 0.855, 0.6686, 0.6051], ["Ga", 0.838, 0.1678, 0.6036], ["N", 0.1762, 0.6646, 0.5911], ["N", 0.336, 0.9922, 0.591], ["N", 0.1672, 0.1651, 0.5893], ["N", 0.3394, 0.5001, 0.5902], ["N", 0.5032, 0.8313, 0.5924], ["N", 0.4955, 0.3242, 0.5919], ["N", 0.677, 0.6644, 0.5925], ["N", 0.8346, 0.9988, 0.591], ["N", 0.6697, 0.1662, 0.5911], ["N", 0.8341, 0.4934, 0.5905], ["N", 0.0101, 0.8409, 0.5902], ["N", 0.0017, 0.3346, 0.5911], ["Ga", 0.1681, 0.6668, 0.5498], ["Ga", 0.3328, 0.9977, 0.5495], ["Ga", 0.1669, 0.1663, 0.5482], ["Ga", 0.3341, 0.5011, 0.5487], ["Ga", 0.499, 0.8324, 0.5497], ["Ga", 0.4987, 0.3315, 0.5492], ["Ga", 0.6689, 0.6664, 0.5495], ["Ga", 0.8337, 0.9998, 0.5487], ["Ga", 0.6666, 0.1662, 0.5488], ["Ga", 0.8343, 0.4994, 0.5489], ["Ga", 0.0023, 0.8344, 0.5489], ["Ga", 0.0001, 0.3346, 0.5492], ["N", 0.0, 0.5, 0.535], ["N", 0.1667, 0.8333, 0.535], ["N", 0.0, 0.0, 0.535], ["N", 0.1667, 0.3333, 0.535], ["N", 0.3333, 0.6667, 0.535], ["N", 0.3333, 0.1667, 0.535], ["N", 0.5, 0.5, 0.535], ["N", 0.6667, 0.8333, 0.535], ["N", 0.5, 0.0, 0.535], ["N", 0.6667, 0.3333, 0.535], ["N", 0.8333, 0.6667, 0.535], ["N", 0.8333, 0.1667, 0.535], ["Ga", 0.0, 0.5, 0.4928], ["Ga", 0.1667, 0.8333, 0.4928], ["Ga", 0.0, 0.0, 0.4928], ["Ga", 0.1667, 0.3333, 0.4928], ["Ga", 0.3333, 0.6667, 0.4928], ["Ga", 0.3333, 0.1667, 0.4928], ["Ga", 0.5, 0.5, 0.4928], ["Ga", 0.6667, 0.8333, 0.4928], ["Ga", 0.5, 0.0, 0.4928], ["Ga", 0.6667, 0.3333, 0.4928], ["Ga", 0.8333, 0.6667, 0.4928], ["Ga", 0.8333, 0.1667, 0.4928], ["N", 0.1667, 0.6667, 0.479], ["N", 0.3333, 1.0, 0.479], ["N", 0.1667, 0.1667, 0.479], ["N", 0.3333, 0.5, 0.479], ["N", 0.5, 0.8333, 0.479], ["N", 0.5, 0.3333, 0.479], ["N", 0.6667, 0.6667, 0.479], ["N", 0.8333, 1.0, 0.479], ["N", 0.6667, 0.1667, 0.479], ["N", 0.8333, 0.5, 0.479], ["N", 0.0, 0.8333, 0.479], ["N", 1.0, 0.3333, 0.479], ["Ga", 0.1667, 0.6667, 0.4368], ["Ga", 0.3333, 1.0, 0.4368], ["Ga", 0.1667, 0.1667, 0.4368], ["Ga", 0.3333, 0.5, 0.4368], ["Ga", 0.5, 0.8333, 0.4368], ["Ga", 0.5, 0.3333, 0.4368], ["Ga", 0.6667, 0.6667, 0.4368], ["Ga", 0.8333, 1.0, 0.4368], ["Ga", 0.6667, 0.1667, 0.4368], ["Ga", 0.8333, 0.5, 0.4368], ["Ga", 0.0, 0.8333, 0.4368], ["Ga", 1.0, 0.3333, 0.4368], ["N", 0.0, 0.5, 0.423], ["N", 0.1667, 0.8333, 0.423], ["N", 0.0, 0.0, 0.423], ["N", 0.1667, 0.3333, 0.423], ["N", 0.3333, 0.6667, 0.423], ["N", 0.3333, 0.1667, 0.423], ["N", 0.5, 0.5, 0.423], ["N", 0.6667, 0.8333, 0.423], ["N", 0.5, 0.0, 0.423], ["N", 0.6667, 0.3333, 0.423], ["N", 0.8333, 0.6667, 0.423], ["N", 0.8333, 0.1667, 0.423], ["Ga", 0.0, 0.5, 0.3809], ["Ga", 0.1667, 0.8333, 0.3809], ["Ga", 0.0, 0.0, 0.3809], ["Ga", 0.1667, 0.3333, 0.3809], ["Ga", 0.3333, 0.6667, 0.3809], ["Ga", 0.3333, 0.1667, 0.3809], ["Ga", 0.5, 0.5, 0.3809], ["Ga", 0.6667, 0.8333, 0.3809], ["Ga", 0.5, 0.0, 0.3809], ["Ga", 0.6667, 0.3333, 0.3809], ["Ga", 0.8333, 0.6667, 0.3809], ["Ga", 0.8333, 0.1667, 0.3809], ["N", 0.1667, 0.6667, 0.3671], ["N", 0.3333, 1.0, 0.3671], ["N", 0.1667, 0.1667, 0.3671], ["N", 0.3333, 0.5, 0.3671], ["N", 0.5, 0.8333, 0.3671], ["N", 0.5, 0.3333, 0.3671], ["N", 0.6667, 0.6667, 0.3671], ["N", 0.8333, 1.0, 0.3671], ["N", 0.6667, 0.1667, 0.3671], ["N", 0.8333, 0.5, 0.3671], ["N", 0.0, 0.8333, 0.3671], ["N", 1.0, 0.3333, 0.3671], ["H", 0.3333, 1.0, 0.3451], ["H", 0.1667, 0.1667, 0.3451], ["H", 0.3333, 0.5, 0.3451], ["H", 0.5, 0.8333, 0.3451], ["H", 0.6667, 0.6667, 0.3451], ["H", 0.6667, 0.1667, 0.3451], ["H", 0.8333, 0.5, 0.3451], ["H", 0.0, 0.8333, 0.3451], ["H", 1.0, 0.3333, 0.3451], ["Ga", 0.9982, 0.5016, 0.0018], ["Ga", 0.1671, 0.8355, 0.0008], ["Ga", 0.9947, 0.9983, 0.0005], ["Ga", 0.1629, 0.335, 0.0021], ["Ga", 0.3313, 0.6671, 0.9993], ["Ga", 0.3296, 0.1685, 0.9998], ["Ga", 0.4976, 0.5011, 0.0], ["Ga", 0.6642, 0.8378, 0.0001], ["Ga", 0.4982, 0.0004, 0.9989], ["Ga", 0.6632, 0.335, 0.9997], ["Ga", 0.828, 0.666, 0.9992], ["Ga", 0.8313, 0.1686, 0.9989], ["N", 0.1657, 0.6676, 0.0143], ["N", 0.3342, 0.0047, 0.0136], ["N", 0.1609, 0.1649, 0.014], ["N", 0.333, 0.5028, 0.0142], ["N", 0.4972, 0.8342, 0.0139], ["N", 0.4967, 0.3346, 0.014], ["N", 0.6633, 0.6689, 0.0134], ["N", 0.8309, 0.0021, 0.0144], ["N", 0.6625, 0.1686, 0.0132], ["N", 0.8299, 0.5017, 0.0137], ["N", 0.9971, 0.8306, 0.0134], ["N", 0.9963, 0.3344, 0.0143], ["Ga", 0.1672, 0.6669, 0.056], ["Ga", 0.3344, 0.0012, 0.0556], ["Ga", 0.166, 0.1659, 0.0559], ["Ga", 0.3341, 0.5012, 0.056], ["Ga", 0.4998, 0.8335, 0.0557], ["Ga", 0.4997, 0.3334, 0.0558], ["Ga", 0.6663, 0.6671, 0.0556], ["Ga", 0.833, 0.0005, 0.0559], ["Ga", 0.666, 0.1667, 0.0552], ["Ga", 0.8325, 0.5003, 0.0558], ["Ga", 0.9996, 0.8326, 0.0556], ["Ga", 0.9989, 0.3328, 0.0561], ["N", 0.0, 0.5, 0.0698], ["N", 0.1667, 0.8333, 0.0698], ["N", 0.0, 0.0, 0.0698], ["N", 0.1667, 0.3333, 0.0698], ["N", 0.3333, 0.6667, 0.0698], ["N", 0.3333, 0.1667, 0.0698], ["N", 0.5, 0.5, 0.0698], ["N", 0.6667, 0.8333, 0.0698], ["N", 0.5, 0.0, 0.0698], ["N", 0.6667, 0.3333, 0.0698], ["N", 0.8333, 0.6667, 0.0698], ["N", 0.8333, 0.1667, 0.0698], ["Ga", 0.0, 0.5, 0.112], ["Ga", 0.1667, 0.8333, 0.112], ["Ga", 0.0, 0.0, 0.112], ["Ga", 0.1667, 0.3333, 0.112], ["Ga", 0.3333, 0.6667, 0.112], ["Ga", 0.3333, 0.1667, 0.112], ["Ga", 0.5, 0.5, 0.112], ["Ga", 0.6667, 0.8333, 0.112], ["Ga", 0.5, 0.0, 0.112], ["Ga", 0.6667, 0.3333, 0.112], ["Ga", 0.8333, 0.6667, 0.112], ["Ga", 0.8333, 0.1667, 0.112], ["N", 0.1667, 0.6667, 0.1258], ["N", 0.3333, 1.0, 0.1258], ["N", 0.1667, 0.1667, 0.1258], ["N", 0.3333, 0.5, 0.1258], ["N", 0.5, 0.8333, 0.1258], ["N", 0.5, 0.3333, 0.1258], ["N", 0.6667, 0.6667, 0.1258], ["N", 0.8333, 1.0, 0.1258], ["N", 0.6667, 0.1667, 0.1258], ["N", 0.8333, 0.5, 0.1258], ["N", 0.0, 0.8333, 0.1258], ["N", 1.0, 0.3333, 0.1258], ["Ga", 0.1667, 0.6667, 0.1679], ["Ga", 0.3333, 1.0, 0.1679], ["Ga", 0.1667, 0.1667, 0.1679], ["Ga", 0.3333, 0.5, 0.1679], ["Ga", 0.5, 0.8333, 0.1679], ["Ga", 0.5, 0.3333, 0.1679], ["Ga", 0.6667, 0.6667, 0.1679], ["Ga", 0.8333, 1.0, 0.1679], ["Ga", 0.6667, 0.1667, 0.1679], ["Ga", 0.8333, 0.5, 0.1679], ["Ga", 0.0, 0.8333, 0.1679], ["Ga", 1.0, 0.3333, 0.1679], ["N", 0.0, 0.5, 0.1817], ["N", 0.1667, 0.8333, 0.1817], ["N", 0.0, 0.0, 0.1817], ["N", 0.1667, 0.3333, 0.1817], ["N", 0.3333, 0.6667, 0.1817], ["N", 0.3333, 0.1667, 0.1817], ["N", 0.5, 0.5, 0.1817], ["N", 0.6667, 0.8333, 0.1817], ["N", 0.5, 0.0, 0.1817], ["N", 0.6667, 0.3333, 0.1817], ["N", 0.8333, 0.6667, 0.1817], ["N", 0.8333, 0.1667, 0.1817], ["Ga", 0.0, 0.5, 0.2239], ["Ga", 0.1667, 0.8333, 0.2239], ["Ga", 0.0, 0.0, 0.2239], ["Ga", 0.1667, 0.3333, 0.2239], ["Ga", 0.3333, 0.6667, 0.2239], ["Ga", 0.3333, 0.1667, 0.2239], ["Ga", 0.5, 0.5, 0.2239], ["Ga", 0.6667, 0.8333, 0.2239], ["Ga", 0.5, 0.0, 0.2239], ["Ga", 0.6667, 0.3333, 0.2239], ["Ga", 0.8333, 0.6667, 0.2239], ["Ga", 0.8333, 0.1667, 0.2239], ["N", 0.1667, 0.6667, 0.2377], ["N", 0.3333, 1.0, 0.2377], ["N", 0.1667, 0.1667, 0.2377], ["N", 0.3333, 0.5, 0.2377], ["N", 0.5, 0.8333, 0.2377], ["N", 0.5, 0.3333, 0.2377], ["N", 0.6667, 0.6667, 0.2377], ["N", 0.8333, 1.0, 0.2377], ["N", 0.6667, 0.1667, 0.2377], ["N", 0.8333, 0.5, 0.2377], ["N", 0.0, 0.8333, 0.2377], ["N", 1.0, 0.3333, 0.2377], ["H", 0.3333, 1.0, 0.2597], ["H", 0.1667, 0.1667, 0.2597], ["H", 0.3333, 0.5, 0.2597], ["H", 0.5, 0.8333, 0.2597], ["H", 0.6667, 0.6667, 0.2597], ["H", 0.6667, 0.1667, 0.2597], ["H", 0.8333, 0.5, 0.2597], ["H", 0.0, 0.8333, 0.2597], ["H", 1.0, 0.3333, 0.2597], ["O", 0.9004, 0.9222, 0.8572], ["O", 0.0729, 0.4986, 0.6445], ["Ga", 0.8575, 0.4037, 0.7132], ["O", 0.6515, 0.11, 0.9086], ["O", 0.5376, 0.034, 0.6459], ["Ta", 0.7406, 0.5735, 0.7625], ["Ga", 0.6191, 0.0027, 0.7789], ["O", 0.4643, 0.8149, 0.907], ["O", 0.5701, 0.7013, 0.7026], ["O", 0.7545, 0.467, 0.7346], ["Ga", 0.6835, 0.028, 0.9411], ["O", 0.6676, 0.8924, 0.7519], ["O", 0.8132, 0.5116, 0.9128], ["O", 0.4891, 0.6553, 0.8582], ["Ga", 0.8881, 0.7027, 0.6959], ["Ta", 0.1406, 0.3389, 0.8853], ["Ga", 0.0991, 0.7381, 0.7802], ["Ga", 0.6273, 0.4505, 0.6657], ["O", 0.8209, 0.1707, 0.9605], ["O", 0.2683, 0.0786, 0.6408], ["O", 0.3405, 0.462, 0.6925], ["O", 0.6755, 0.8572, 0.9599], ["O", 0.8691, 0.3683, 0.8216], ["O", 0.175, 0.2252, 0.9108], ["O", 0.8293, 0.7456, 0.73], ["O", 0.3545, 0.3402, 0.7431], ["Ga", 0.1276, 0.0004, 0.6657], ["O", 0.1877, 0.6049, 0.6925], ["Ta", 0.8181, 0.8357, 0.9373], ["O", 0.4233, 0.8696, 0.7028], ["O", 0.9963, 0.4341, 0.7418], ["O", 0.5197, 0.3547, 0.698], ["Ta", 0.3665, 0.1973, 0.7129], ["O", 0.7392, 0.2337, 0.6993], ["Ga", 0.5311, 0.8222, 0.8406], ["O", 0.9806, 0.9952, 0.6442], ["O", 0.6553, 0.9827, 0.8595], ["O", 0.8219, 0.1478, 0.6445], ["O", 0.3671, 0.6302, 0.6464], ["O", 0.18, 0.4702, 0.8498], ["O", 0.7407, 0.6376, 0.6712], ["Ga", 0.8258, 0.9934, 0.6594], ["O", 0.1732, 0.7465, 0.7443], ["Ta", 0.0381, 0.8982, 0.8744], ["Ga", 0.0306, 0.1614, 0.7106], ["Ga", 0.482, 0.6601, 0.9019], ["O", 0.3705, 0.4701, 0.8018], ["O", 0.4784, 0.35, 0.9112], ["O", 0.0301, 0.4007, 0.9059], ["O", 0.5797, 0.8346, 0.803], ["Ta", 0.3247, 0.8256, 0.9382], ["O", 0.1858, 0.3609, 0.9631], ["O", 0.4894, 0.488, 0.959], ["Ta", 0.646, 0.4859, 0.9332], ["Ta", 0.2522, 0.3211, 0.7778], ["O", 0.2215, 0.9044, 0.8005], ["O", 0.0713, 0.7701, 0.8547], ["O", 0.9151, 0.6806, 0.7802], ["Ga", 0.5385, 0.6613, 0.663], ["O", 0.308, 0.3332, 0.8611], ["O", 0.494, 0.1677, 0.8664], ["O", 0.365, 0.0765, 0.7461], ["O", 0.3308, 0.6842, 0.9599], ["Ga", 0.5008, 0.7345, 0.7678], ["Ta", 0.5055, 0.0188, 0.8835], ["Ga", 0.1763, 0.5871, 0.731], ["Ga", 0.3645, 0.0757, 0.7877], ["O", 0.9308, 0.5608, 0.691], ["O", 0.0466, 0.3107, 0.6922], ["O", 0.6556, 0.3711, 0.9608], ["O", 0.6763, 0.337, 0.6449], ["O", 0.2469, 0.8097, 0.6455], ["O", 0.1453, 0.6913, 0.9149], ["O", 0.3163, 0.1983, 0.9611], ["Ga", 0.2207, 0.7989, 0.8334], ["O", 0.1761, 0.131, 0.6988], ["O", 0.7724, 0.1856, 0.7737], ["O", 0.2759, 0.1829, 0.7931], ["O", 0.5002, 0.9758, 0.9588], ["O", 0.7921, 0.9657, 0.9127], ["O", 0.377, 0.0736, 0.6896], ["Ga", 0.3593, 0.4925, 0.8407], ["O", 0.9795, 0.1959, 0.8692], ["O", 0.5784, 0.6061, 0.7572], ["O", 0.5444, 0.1201, 0.7985], ["O", 0.3321, 0.5858, 0.7488], ["Ga", 0.3749, 0.2269, 0.8798], ["O", 0.9862, 0.673, 0.6318], ["Ga", 0.9572, 0.278, 0.7644], ["O", 0.0666, 0.833, 0.6839], ["Ga", 0.7313, 0.8374, 0.7216], ["O", 0.7854, 0.6602, 0.9588], ["O", 0.4364, 0.8765, 0.7667], ["O", 0.9891, 0.5112, 0.9621], ["Ga", 0.3866, 0.9286, 0.6694], ["O", 0.5148, 0.4967, 0.6439], ["Ga", 0.3557, 0.9014, 0.7346], ["Ta", 0.1943, 0.4495, 0.6684], ["O", 0.3215, 0.4908, 0.9084], ["O", 0.6654, 0.4243, 0.7892], ["O", 0.9578, 0.9532, 0.962], ["Ga", 0.4456, 0.537, 0.7245], ["O", 0.9543, 0.8318, 0.91], ["O", 0.2065, 0.0598, 0.8741], ["O", 0.2075, 0.8541, 0.9623], ["O", 0.3911, 0.8657, 0.8492], ["Ga", 0.8259, 0.0229, 0.8748], ["Ga", 0.085, 0.6611, 0.6651], ["Ga", 0.7147, 0.294, 0.7998], ["O", 0.0627, 0.2023, 0.7498], ["Ga", 0.055, 0.454, 0.8208], ["O", 0.861, 0.997, 0.6992], ["Ga", 0.6942, 0.1917, 0.6621], ["Ta", 0.988, 0.527, 0.9236], ["O", 0.6427, 0.6586, 0.9148], ["Ta", 0.3093, 0.3389, 0.9406], ["O", 0.6702, 0.8345, 0.6454], ["O", 0.187, 0.3238, 0.641], ["O", 0.3545, 0.9681, 0.9079], ["O", 0.0935, 0.348, 0.7932], ["O", 0.1445, 0.6411, 0.8083]]}, "structure_after_r2scan": {"lattice_angstrom": [[9.567, 5.524, 0.0], [-9.567, 5.524, 0.0], [0.0, 0.0, 46.392]], "sites_fractional": [["Ga", 0.0071, 0.5072, 0.6068], ["Ga", 0.1654, 0.8242, 0.6082], ["Ga", 0.0032, 0.0028, 0.603], ["Ga", 0.1699, 0.3332, 0.6024], ["Ga", 0.3374, 0.6638, 0.6073], ["Ga", 0.3237, 0.154, 0.605], ["Ga", 0.5006, 0.4958, 0.6039], ["Ga", 0.6691, 0.8312, 0.604], ["Ga", 0.5029, 0.0017, 0.6053], ["Ga", 0.6671, 0.3338, 0.6033], ["Ga", 0.8538, 0.6702, 0.6048], ["Ga", 0.8367, 0.1691, 0.6034], ["N", 0.1747, 0.6658, 0.5912], ["N", 0.3348, 0.9933, 0.5913], ["N", 0.1668, 0.1666, 0.5895], ["N", 0.3386, 0.5013, 0.5902], ["N", 0.5024, 0.833, 0.5924], ["N", 0.4953, 0.3254, 0.5918], ["N", 0.6761, 0.6654, 0.5925], ["N", 0.8335, 0.0001, 0.591], ["N", 0.6687, 0.1674, 0.5911], ["N", 0.8349, 0.4952, 0.5905], ["N", 0.0091, 0.8424, 0.5899], ["N", 0.0015, 0.335, 0.5911], ["Ga", 0.1681, 0.6671, 0.5497], ["Ga", 0.3327, 0.998, 0.5496], ["Ga", 0.1669, 0.1665, 0.5481], ["Ga", 0.334, 0.5012, 0.5487], ["Ga", 0.4989, 0.8328, 0.5496], ["Ga", 0.4985, 0.3316, 0.5491], ["Ga", 0.6688, 0.6665, 0.5494], ["Ga", 0.8336, 0.0, 0.5486], ["Ga", 0.6664, 0.1664, 0.5487], ["Ga", 0.8344, 0.4996, 0.5487], ["Ga", 0.0023, 0.8348, 0.5486], ["Ga", 0.0002, 0.3346, 0.549], ["N", 0.0, 0.5, 0.535], ["N", 0.1667, 0.8333, 0.535], ["N", 0.0, 0.0, 0.535], ["N", 0.1667, 0.3333, 0.535], ["N", 0.3333, 0.6667, 0.535], ["N", 0.3333, 0.1667, 0.535], ["N", 0.5, 0.5, 0.535], ["N", 0.6667, 0.8333, 0.535], ["N", 0.5, 0.0, 0.535], ["N", 0.6667, 0.3333, 0.535], ["N", 0.8333, 0.6667, 0.535], ["N", 0.8333, 0.1667, 0.535], ["Ga", 0.0, 0.5, 0.4928], ["Ga", 0.1667, 0.8333, 0.4928], ["Ga", 0.0, 0.0, 0.4928], ["Ga", 0.1667, 0.3333, 0.4928], ["Ga", 0.3333, 0.6667, 0.4928], ["Ga", 0.3333, 0.1667, 0.4928], ["Ga", 0.5, 0.5, 0.4928], ["Ga", 0.6667, 0.8333, 0.4928], ["Ga", 0.5, 0.0, 0.4928], ["Ga", 0.6667, 0.3333, 0.4928], ["Ga", 0.8333, 0.6667, 0.4928], ["Ga", 0.8333, 0.1667, 0.4928], ["N", 0.1667, 0.6667, 0.479], ["N", 0.3333, 1.0, 0.479], ["N", 0.1667, 0.1667, 0.479], ["N", 0.3333, 0.5, 0.479], ["N", 0.5, 0.8333, 0.479], ["N", 0.5, 0.3333, 0.479], ["N", 0.6667, 0.6667, 0.479], ["N", 0.8333, 1.0, 0.479], ["N", 0.6667, 0.1667, 0.479], ["N", 0.8333, 0.5, 0.479], ["N", 0.0, 0.8333, 0.479], ["N", 1.0, 0.3333, 0.479], ["Ga", 0.1667, 0.6667, 0.4368], ["Ga", 0.3333, 1.0, 0.4368], ["Ga", 0.1667, 0.1667, 0.4368], ["Ga", 0.3333, 0.5, 0.4368], ["Ga", 0.5, 0.8333, 0.4368], ["Ga", 0.5, 0.3333, 0.4368], ["Ga", 0.6667, 0.6667, 0.4368], ["Ga", 0.8333, 1.0, 0.4368], ["Ga", 0.6667, 0.1667, 0.4368], ["Ga", 0.8333, 0.5, 0.4368], ["Ga", 0.0, 0.8333, 0.4368], ["Ga", 1.0, 0.3333, 0.4368], ["N", 0.0, 0.5, 0.423], ["N", 0.1667, 0.8333, 0.423], ["N", 0.0, 0.0, 0.423], ["N", 0.1667, 0.3333, 0.423], ["N", 0.3333, 0.6667, 0.423], ["N", 0.3333, 0.1667, 0.423], ["N", 0.5, 0.5, 0.423], ["N", 0.6667, 0.8333, 0.423], ["N", 0.5, 0.0, 0.423], ["N", 0.6667, 0.3333, 0.423], ["N", 0.8333, 0.6667, 0.423], ["N", 0.8333, 0.1667, 0.423], ["Ga", 0.0, 0.5, 0.3809], ["Ga", 0.1667, 0.8333, 0.3809], ["Ga", 0.0, 0.0, 0.3809], ["Ga", 0.1667, 0.3333, 0.3809], ["Ga", 0.3333, 0.6667, 0.3809], ["Ga", 0.3333, 0.1667, 0.3809], ["Ga", 0.5, 0.5, 0.3809], ["Ga", 0.6667, 0.8333, 0.3809], ["Ga", 0.5, 0.0, 0.3809], ["Ga", 0.6667, 0.3333, 0.3809], ["Ga", 0.8333, 0.6667, 0.3809], ["Ga", 0.8333, 0.1667, 0.3809], ["N", 0.1667, 0.6667, 0.3671], ["N", 0.3333, 1.0, 0.3671], ["N", 0.1667, 0.1667, 0.3671], ["N", 0.3333, 0.5, 0.3671], ["N", 0.5, 0.8333, 0.3671], ["N", 0.5, 0.3333, 0.3671], ["N", 0.6667, 0.6667, 0.3671], ["N", 0.8333, 1.0, 0.3671], ["N", 0.6667, 0.1667, 0.3671], ["N", 0.8333, 0.5, 0.3671], ["N", 0.0, 0.8333, 0.3671], ["N", 1.0, 0.3333, 0.3671], ["H", 0.3333, 1.0, 0.3451], ["H", 0.1667, 0.1667, 0.3451], ["H", 0.3333, 0.5, 0.3451], ["H", 0.5, 0.8333, 0.3451], ["H", 0.6667, 0.6667, 0.3451], ["H", 0.6667, 0.1667, 0.3451], ["H", 0.8333, 0.5, 0.3451], ["H", 0.0, 0.8333, 0.3451], ["H", 1.0, 0.3333, 0.3451], ["Ga", 0.9979, 0.501, 0.0016], ["Ga", 0.1673, 0.8349, 0.0007], ["Ga", 0.9944, 0.9976, 0.0008], ["Ga", 0.1628, 0.3344, 0.0022], ["Ga", 0.3314, 0.6668, 0.9995], ["Ga", 0.3294, 0.1682, 1.0], ["Ga", 0.4973, 0.5003, 1.0], ["Ga", 0.6642, 0.8368, 0.0], ["Ga", 0.4982, 0.9997, 0.999], ["Ga", 0.6628, 0.3346, 0.9998], ["Ga", 0.8281, 0.6654, 0.9994], ["Ga", 0.831, 0.1675, 0.999], ["N", 0.1655, 0.6669, 0.0142], ["N", 0.3342, 0.0043, 0.0135], ["N", 0.1608, 0.1645, 0.014], ["N", 0.3332, 0.5023, 0.0141], ["N", 0.4977, 0.8338, 0.0139], ["N", 0.4966, 0.3343, 0.014], ["N", 0.6633, 0.668, 0.0132], ["N", 0.8306, 0.0011, 0.0144], ["N", 0.6625, 0.1682, 0.0131], ["N", 0.83, 0.5013, 0.0137], ["N", 0.9972, 0.83, 0.0133], ["N", 0.9962, 0.3339, 0.0142], ["Ga", 0.1671, 0.6668, 0.056], ["Ga", 0.3344, 0.0012, 0.0557], ["Ga", 0.1659, 0.166, 0.056], ["Ga", 0.3341, 0.5012, 0.056], ["Ga", 0.4998, 0.8335, 0.0557], ["Ga", 0.4996, 0.3334, 0.0558], ["Ga", 0.6662, 0.6671, 0.0556], ["Ga", 0.8329, 0.0004, 0.056], ["Ga", 0.6659, 0.1667, 0.0553], ["Ga", 0.8326, 0.5003, 0.0559], ["Ga", 0.9995, 0.8325, 0.0557], ["Ga", 0.9989, 0.3328, 0.0561], ["N", 0.0, 0.5, 0.0698], ["N", 0.1667, 0.8333, 0.0698], ["N", 0.0, 0.0, 0.0698], ["N", 0.1667, 0.3333, 0.0698], ["N", 0.3333, 0.6667, 0.0698], ["N", 0.3333, 0.1667, 0.0698], ["N", 0.5, 0.5, 0.0698], ["N", 0.6667, 0.8333, 0.0698], ["N", 0.5, 0.0, 0.0698], ["N", 0.6667, 0.3333, 0.0698], ["N", 0.8333, 0.6667, 0.0698], ["N", 0.8333, 0.1667, 0.0698], ["Ga", 0.0, 0.5, 0.112], ["Ga", 0.1667, 0.8333, 0.112], ["Ga", 0.0, 0.0, 0.112], ["Ga", 0.1667, 0.3333, 0.112], ["Ga", 0.3333, 0.6667, 0.112], ["Ga", 0.3333, 0.1667, 0.112], ["Ga", 0.5, 0.5, 0.112], ["Ga", 0.6667, 0.8333, 0.112], ["Ga", 0.5, 0.0, 0.112], ["Ga", 0.6667, 0.3333, 0.112], ["Ga", 0.8333, 0.6667, 0.112], ["Ga", 0.8333, 0.1667, 0.112], ["N", 0.1667, 0.6667, 0.1258], ["N", 0.3333, 1.0, 0.1258], ["N", 0.1667, 0.1667, 0.1258], ["N", 0.3333, 0.5, 0.1258], ["N", 0.5, 0.8333, 0.1258], ["N", 0.5, 0.3333, 0.1258], ["N", 0.6667, 0.6667, 0.1258], ["N", 0.8333, 1.0, 0.1258], ["N", 0.6667, 0.1667, 0.1258], ["N", 0.8333, 0.5, 0.1258], ["N", 0.0, 0.8333, 0.1258], ["N", 1.0, 0.3333, 0.1258], ["Ga", 0.1667, 0.6667, 0.1679], ["Ga", 0.3333, 1.0, 0.1679], ["Ga", 0.1667, 0.1667, 0.1679], ["Ga", 0.3333, 0.5, 0.1679], ["Ga", 0.5, 0.8333, 0.1679], ["Ga", 0.5, 0.3333, 0.1679], ["Ga", 0.6667, 0.6667, 0.1679], ["Ga", 0.8333, 1.0, 0.1679], ["Ga", 0.6667, 0.1667, 0.1679], ["Ga", 0.8333, 0.5, 0.1679], ["Ga", 0.0, 0.8333, 0.1679], ["Ga", 1.0, 0.3333, 0.1679], ["N", 0.0, 0.5, 0.1817], ["N", 0.1667, 0.8333, 0.1817], ["N", 0.0, 0.0, 0.1817], ["N", 0.1667, 0.3333, 0.1817], ["N", 0.3333, 0.6667, 0.1817], ["N", 0.3333, 0.1667, 0.1817], ["N", 0.5, 0.5, 0.1817], ["N", 0.6667, 0.8333, 0.1817], ["N", 0.5, 0.0, 0.1817], ["N", 0.6667, 0.3333, 0.1817], ["N", 0.8333, 0.6667, 0.1817], ["N", 0.8333, 0.1667, 0.1817], ["Ga", 0.0, 0.5, 0.2239], ["Ga", 0.1667, 0.8333, 0.2239], ["Ga", 0.0, 0.0, 0.2239], ["Ga", 0.1667, 0.3333, 0.2239], ["Ga", 0.3333, 0.6667, 0.2239], ["Ga", 0.3333, 0.1667, 0.2239], ["Ga", 0.5, 0.5, 0.2239], ["Ga", 0.6667, 0.8333, 0.2239], ["Ga", 0.5, 0.0, 0.2239], ["Ga", 0.6667, 0.3333, 0.2239], ["Ga", 0.8333, 0.6667, 0.2239], ["Ga", 0.8333, 0.1667, 0.2239], ["N", 0.1667, 0.6667, 0.2377], ["N", 0.3333, 1.0, 0.2377], ["N", 0.1667, 0.1667, 0.2377], ["N", 0.3333, 0.5, 0.2377], ["N", 0.5, 0.8333, 0.2377], ["N", 0.5, 0.3333, 0.2377], ["N", 0.6667, 0.6667, 0.2377], ["N", 0.8333, 1.0, 0.2377], ["N", 0.6667, 0.1667, 0.2377], ["N", 0.8333, 0.5, 0.2377], ["N", 0.0, 0.8333, 0.2377], ["N", 1.0, 0.3333, 0.2377], ["H", 0.3333, 1.0, 0.2597], ["H", 0.1667, 0.1667, 0.2597], ["H", 0.3333, 0.5, 0.2597], ["H", 0.5, 0.8333, 0.2597], ["H", 0.6667, 0.6667, 0.2597], ["H", 0.6667, 0.1667, 0.2597], ["H", 0.8333, 0.5, 0.2597], ["H", 0.0, 0.8333, 0.2597], ["H", 1.0, 0.3333, 0.2597], ["O", 0.9046, 0.921, 0.8571], ["O", 0.0699, 0.5038, 0.6446], ["Ga", 0.8553, 0.4103, 0.7133], ["O", 0.6527, 0.1074, 0.9089], ["O", 0.5344, 0.0382, 0.6462], ["Ta", 0.7402, 0.584, 0.7622], ["Ga", 0.6201, 0.0148, 0.7784], ["O", 0.4664, 0.8131, 0.9073], ["O", 0.566, 0.7095, 0.7024], ["O", 0.7535, 0.4744, 0.735], ["Ga", 0.6839, 0.0242, 0.941], ["O", 0.6677, 0.9042, 0.7513], ["O", 0.8134, 0.5094, 0.9126], ["O", 0.4913, 0.6564, 0.8579], ["Ga", 0.883, 0.7083, 0.6954], ["Ta", 0.1419, 0.3378, 0.8849], ["Ga", 0.0983, 0.7453, 0.7807], ["Ga", 0.6222, 0.45, 0.6655], ["O", 0.8213, 0.1664, 0.9606], ["O", 0.2703, 0.0885, 0.6414], ["O", 0.3379, 0.4669, 0.6929], ["O", 0.6769, 0.8549, 0.9598], ["O", 0.87, 0.3795, 0.8217], ["O", 0.1765, 0.2253, 0.9106], ["O", 0.8253, 0.7526, 0.7295], ["O", 0.3498, 0.3463, 0.7433], ["Ga", 0.1273, 0.0069, 0.6656], ["O", 0.1851, 0.6125, 0.6923], ["Ta", 0.822, 0.8351, 0.9374], ["O", 0.4222, 0.8781, 0.7032], ["O", 0.9957, 0.4438, 0.742], ["O", 0.5165, 0.3544, 0.6979], ["Ta", 0.3604, 0.2019, 0.713], ["O", 0.736, 0.2396, 0.6995], ["Ga", 0.5349, 0.8235, 0.8403], ["O", 0.9797, 0.9989, 0.6439], ["O", 0.6587, 0.9814, 0.8598], ["O", 0.8193, 0.1508, 0.6445], ["O", 0.3666, 0.6336, 0.6466], ["O", 0.1815, 0.4716, 0.8498], ["O", 0.7307, 0.6378, 0.6718], ["Ga", 0.8243, 0.9965, 0.6587], ["O", 0.1726, 0.756, 0.7447], ["Ta", 0.0426, 0.8986, 0.8746], ["Ga", 0.0262, 0.1675, 0.7103], ["Ga", 0.4845, 0.659, 0.9019], ["O", 0.3671, 0.4714, 0.8016], ["O", 0.4814, 0.3493, 0.911], ["O", 0.0308, 0.3979, 0.9056], ["O", 0.5797, 0.8439, 0.8024], ["Ta", 0.3254, 0.8232, 0.9384], ["O", 0.1864, 0.359, 0.9631], ["O", 0.4899, 0.4874, 0.9589], ["Ta", 0.6478, 0.4846, 0.9331], ["Ta", 0.2478, 0.3225, 0.778], ["O", 0.2237, 0.9101, 0.8012], ["O", 0.0751, 0.7704, 0.8549], ["O", 0.9153, 0.6916, 0.7797], ["Ga", 0.5397, 0.6631, 0.6629], ["O", 0.3112, 0.3342, 0.8608], ["O", 0.4965, 0.1672, 0.8665], ["O", 0.3608, 0.0847, 0.7466], ["O", 0.3319, 0.6825, 0.96], ["Ga", 0.5014, 0.7477, 0.7671], ["Ta", 0.5078, 0.0178, 0.8835], ["Ga", 0.1749, 0.5977, 0.7309], ["Ga", 0.364, 0.0826, 0.788], ["O", 0.9259, 0.5664, 0.6909], ["O", 0.0447, 0.32, 0.6928], ["O", 0.6563, 0.3703, 0.9608], ["O", 0.676, 0.3404, 0.6448], ["O", 0.2433, 0.8141, 0.6459], ["O", 0.1471, 0.6888, 0.915], ["O", 0.3176, 0.1982, 0.9611], ["Ga", 0.2249, 0.8026, 0.8334], ["O", 0.1701, 0.136, 0.6988], ["O", 0.7726, 0.1968, 0.7737], ["O", 0.2707, 0.1846, 0.7937], ["O", 0.5001, 0.9734, 0.9589], ["O", 0.7957, 0.9642, 0.9124], ["O", 0.3641, 0.0721, 0.6903], ["Ga", 0.3608, 0.4935, 0.8406], ["O", 0.9822, 0.1949, 0.8684], ["O", 0.5767, 0.6159, 0.7571], ["O", 0.545, 0.1321, 0.7986], ["O", 0.3327, 0.6003, 0.7486], ["Ga", 0.3783, 0.2279, 0.8795], ["O", 0.9822, 0.6801, 0.6324], ["Ga", 0.9575, 0.2873, 0.7642], ["O", 0.0616, 0.8391, 0.6841], ["Ga", 0.7283, 0.8454, 0.7211], ["O", 0.7871, 0.6599, 0.9588], ["O", 0.4381, 0.8906, 0.7664], ["O", 0.9889, 0.5085, 0.9619], ["Ga", 0.3826, 0.9332, 0.6696], ["O", 0.5101, 0.4961, 0.6438], ["Ga", 0.3531, 0.9116, 0.7345], ["Ta", 0.193, 0.4565, 0.6684], ["O", 0.3237, 0.4901, 0.9083], ["O", 0.6668, 0.4368, 0.7895], ["O", 0.9594, 0.9532, 0.9622], ["Ga", 0.4423, 0.5466, 0.7248], ["O", 0.9594, 0.833, 0.9104], ["O", 0.2097, 0.0615, 0.8743], ["O", 0.2077, 0.8517, 0.9622], ["O", 0.3943, 0.8659, 0.8494], ["Ga", 0.8299, 0.0216, 0.8746], ["Ga", 0.0801, 0.6657, 0.6649], ["Ga", 0.7152, 0.3058, 0.7997], ["O", 0.0583, 0.207, 0.7496], ["Ga", 0.056, 0.4593, 0.8212], ["O", 0.8573, 0.0036, 0.6987], ["Ga", 0.6928, 0.1951, 0.6622], ["Ta", 0.9887, 0.5243, 0.9233], ["O", 0.6452, 0.6571, 0.9147], ["Ta", 0.3102, 0.3383, 0.9407], ["O", 0.6693, 0.8367, 0.6451], ["O", 0.1817, 0.3282, 0.6414], ["O", 0.3561, 0.9655, 0.9077], ["O", 0.0915, 0.3536, 0.7933], ["O", 0.1448, 0.646, 0.8081]]}, "definitions": "The barrier for holes is the channel's valence edge less the insulator's, and that for electrons is the insulator's conduction edge less the channel's. By our own rule, the glass's valence edge passes over one filled level for every 20 anions, which in oxides usually puts it 0.2 to 0.7 eV under the highest, and with nitrogen can put it further. Its conduction edge passes over up to as many empty levels that are spread over fewer than ten atoms.", "notes_on_the_results": {"known_limit": "Against 12 measured cases on GaN and SiC, ten of this method's conduction edges were within about 0.8 eV, as often high as low. MgO's was about 3 eV too low, and that of an oxide of Al and Ti 1.5 eV too high. So a change in the barrier for electrons between insulators was no better than predicting none. "}, "run_times": ["r²SCAN and HSE06 on the channel's crystal (4 atoms): 11 s on 16 vCPUs (Intel Xeon).", "melt, quench and vibrations of the glass with PET-MAD, 6 runs (112 atoms): 1,640 to 2,777 s each on 4 vCPUs (AMD EPYC).", "r²SCAN relaxation of the glass in the DFT code, 6 runs (112 atoms): 153 to 510 s each on 16 vCPUs (AMD EPYC, Intel Xeon).", "levels of the glass in the DFT code, once with HSE06 and twice with dielectric-dependent PBE0, 6 runs (112 atoms): 334 to 880 s each on 16 vCPUs (AMD EPYC, Intel Xeon).", "melt and quench of the insulator on the channel with PET-MAD, 10 runs (289 atoms): 1,078 to 2,201 s each on 16 vCPUs (AMD EPYC).", "r²SCAN relaxation of the stack in the DFT code, 10 runs (379 atoms): 323 to 962 s each on 16 vCPUs (AMD EPYC, Intel Xeon)."]}